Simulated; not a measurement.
{"formula": "LaCe3Pr2N6", "space_group": "C2/m", "property": "band gap", "method": {"name": "HSE06, without phonons or spin–orbit coupling", "program": "our DFT code", "known_error": "In our tests HSE06 gave no result for about one crystal in 500."}, "notes": ["The remaining notes are on the crystal's structure and ground state.", "Pr is calculated as trivalent, with its 4f electrons held in the core, so their moment and levels are left out. Its PAW file is pslibrary's, regenerated with an added f projector that was set by agreement with VASP.", "r²SCAN leaves the 4f electron of trivalent Ce at the Fermi level, which can make an insulator a metal. A partly filled 4f shell has several states in r²SCAN, and a calculation can end in one that is up to 0.1 eV per atom above the lowest.", "r²SCAN can give a metal moments that are too large, or that the real one lacks, and can choose the wrong order."], "caution": "The crystal's structure or ground state is in some doubt; see the notes after the results.", "values": {"band_gap_eV": null}, "structure": {"cell": {"a": 15.868, "b": 3.634, "c": 7.284, "beta": 103.43}, "sites": [["La", "2a", 0, 0, 0], ["Ce", "2c", 0, 0, 0.5], ["Ce", "4i", 0.3327, 0, 0.1673], ["Pr", "4i", 0.3328, 0, 0.6655], ["N", "4i", 0.1634, 0, 0.5916], ["N", "4i", 0.1711, 0, 0.0747], ["N", "4i", 0.4964, 0, 0.2618]], "relaxed_in": "r²SCAN", "starting_structure": "a calculated one from the Alexandria database"}, "ground_state": {"method": "r²SCAN", "program": "our DFT code", "energy_above_hull_meV_per_atom": 0, "band_gap_eV": 0.0, "magnetic_order_without_the_4f_moments_of_Pr": "antiferromagnetic", "kind_of_order_is_decided_in_this_method": false}, "notes_on_the_results": {"notes": ["HSE06 gave no result. The run of HSE06 didn't finish.", "The remaining notes are on the crystal's structure and ground state.", "The magnetic order is undecided, since the lowest states are too close to rank with confidence."]}, "run_times": {"this_property": ["Our DFT code, HSE06 single point with band energies, unfinished, 2 runs (24 atoms, 48 k-points, bands at 10 k-points, spin-polarised): 10 h each on 32 vCPUs.", "Our DFT code, PBEsol+U single point, 2 runs (24 atoms, 12 k-points, spin-polarised): 3.1 to 3.2 min each on 4 vCPUs (AMD EPYC).", "Our DFT code, PBEsol+U search for the lowest filling of the orbitals (24 atoms, 12 k-points, spin-polarised, light settings): 7.0 min on 4 vCPUs (AMD EPYC).", "Together these used 641 vCPU-hours."]}}